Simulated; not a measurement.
{"series": "A molecule breaks one of a surface atom's bonds (the etchant: H₂O; the proton's relay: none; the surface: Ge(100)-(2×1), with one OH and one H on each dimer, and every OH on the same side of the row; the site: 2; the atom's end groups: (OH); the atom's bonds to the solid: 3; the kind of bond: one to the solid)", "what_changes": "the bond", "about": "These values are gathered from the members' own records, and the series may have further members that aren't given here. A pair of members is compared in the methods that have both. The methods disagree on it if two put it in opposite orders, each by more than any stated margin, and it's otherwise too close to tell if one is within that margin. Signs are counted likewise. A percentage is null where the mean size is within the margin. Agreement between methods doesn't show that they're right.", "quantities": [{"quantity": "the barrier from the lowest earlier minimum on the surface to the saddle, in eV", "methods_and_checks": ["Plane-wave PAW DFT on slabs in VASP 6.6.1, with no zero-point terms. A learned potential proposed the structures, r²SCAN+rVV10 converged them, and any other method is a single point on those. Where 17 saddles from the same search were set against experiments, mostly for small molecules on silicon and metals, r²SCAN+rVV10's energy from the gas was off by 0.38 eV on average (70% of their mean size), and too low in 16. Against seven measured activation energies of eliminations from silanes, halodisilanes and germanes in the gas, r²SCAN+rVV10 with zero-point terms was off by 0.18 eV on average (8%), and missed our mark on the changes between like reactions (0.28 eV off, or about 100% of their mean size). On those molecules ωB97M-V (7%) and CCSD(T) (5%) met our marks. The highest step of one atom's removal didn't predict the measured activation energies of eight whole etches of Si and SiO₂, and missed our mark. Three of those, all by halogens or their atoms, had a stage for which no path to a stable product was found, and the other five were off by 0.8 eV on average (about 80%). These checks, and any counts of repeated searches, are from calculations in our DFT code, another code. The quickest 26 of 28 steps that were searched afresh in both codes had the same sort of outcome, though in one a search found only a part of the path. Their r²SCAN+rVV10 barriers and other energies differed by a mean 0.018 eV (under 2%), and by at most 0.05 eV but for two reaction energies (0.13 and 0.28 eV), whose searches probably found different products. The other 2 weren't compared. RPBE has no dispersion term, so can put a state that dispersion binds, as it does a large adsorbed molecule, far too high. The methods' agreement is therefore also counted without it. A value “on a cluster” is a hybrid's on the slab, corrected to the named method on a cluster that is cut from it, and so isn't independent of that hybrid's."], "members": [{"member": "to *Ge (a back bond)", "r²SCAN+rVV10": 1.63, "HSE06-D3(BJ)": 1.82, "rev-vdW-DF2": 1.6, "RPBE": 1.76, "ωB97M-V on a cluster": 1.83}, {"member": "to *GeH (a dimer bond)", "r²SCAN+rVV10": 1.22, "HSE06-D3(BJ)": 1.29, "rev-vdW-DF2": 1.08, "RPBE": 1.34, "ωB97M-V on a cluster": 1.32}], "agreement": {"margin": 0.03, "all methods but RPBE and ωB97M-V on a cluster": {"on_each_member's_sign": {"agree": 2, "disagree": 0}, "on_each_pair's_order": {"agree": 1, "disagree": 0}}, "all methods": {"on_each_member's_sign": {"agree": 2, "disagree": 0}, "on_each_pair's_order": {"agree": 1, "disagree": 0}}, "HSE06-D3(BJ) against r²SCAN+rVV10": {"on_each_member's_sign": {"agree": 2, "disagree": 0}, "on_each_pair's_order": {"agree": 1, "disagree": 0}, "mean_difference": 0.13, "mean_absolute_difference_as_percent_of_the_mean_size": 9.1, "mean_absolute_difference_in_changes_between_members_as_percent_of_their_mean_size": 29.3}, "rev-vdW-DF2 against r²SCAN+rVV10": {"on_each_member's_sign": {"agree": 2, "disagree": 0}, "on_each_pair's_order": {"agree": 1, "disagree": 0}, "mean_difference": -0.085, "mean_absolute_difference_as_percent_of_the_mean_size": 6.0, "mean_absolute_difference_in_changes_between_members_as_percent_of_their_mean_size": 26.8}, "RPBE against r²SCAN+rVV10": {"on_each_member's_sign": {"agree": 2, "disagree": 0}, "on_each_pair's_order": {"agree": 1, "disagree": 0}, "mean_difference": 0.125, "mean_absolute_difference_as_percent_of_the_mean_size": 8.8, "mean_absolute_difference_in_changes_between_members_as_percent_of_their_mean_size": 2.4}, "ωB97M-V on a cluster against r²SCAN+rVV10": {"on_each_member's_sign": {"agree": 2, "disagree": 0}, "on_each_pair's_order": {"agree": 1, "disagree": 0}, "mean_difference": 0.15, "mean_absolute_difference_as_percent_of_the_mean_size": 10.5, "mean_absolute_difference_in_changes_between_members_as_percent_of_their_mean_size": 24.4}}}, {"quantity": "the largest rise on the whole way from the reactants to the products, any desorption included, in eV", "methods_and_checks": ["Plane-wave PAW DFT on slabs in VASP 6.6.1, with no zero-point terms. A learned potential proposed the structures, r²SCAN+rVV10 converged them, and any other method is a single point on those. Where 17 saddles from the same search were set against experiments, mostly for small molecules on silicon and metals, r²SCAN+rVV10's energy from the gas was off by 0.38 eV on average (70% of their mean size), and too low in 16. Against seven measured activation energies of eliminations from silanes, halodisilanes and germanes in the gas, r²SCAN+rVV10 with zero-point terms was off by 0.18 eV on average (8%), and missed our mark on the changes between like reactions (0.28 eV off, or about 100% of their mean size). On those molecules ωB97M-V (7%) and CCSD(T) (5%) met our marks. The highest step of one atom's removal didn't predict the measured activation energies of eight whole etches of Si and SiO₂, and missed our mark. Three of those, all by halogens or their atoms, had a stage for which no path to a stable product was found, and the other five were off by 0.8 eV on average (about 80%). These checks, and any counts of repeated searches, are from calculations in our DFT code, another code. The quickest 26 of 28 steps that were searched afresh in both codes had the same sort of outcome, though in one a search found only a part of the path. Their r²SCAN+rVV10 barriers and other energies differed by a mean 0.018 eV (under 2%), and by at most 0.05 eV but for two reaction energies (0.13 and 0.28 eV), whose searches probably found different products. The other 2 weren't compared. RPBE has no dispersion term, so can put a state that dispersion binds, as it does a large adsorbed molecule, far too high. The methods' agreement is therefore also counted without it. A value “on a cluster” is a hybrid's on the slab, corrected to the named method on a cluster that is cut from it, and so isn't independent of that hybrid's."], "members": [{"member": "to *Ge (a back bond)", "r²SCAN+rVV10": 1.63, "HSE06-D3(BJ)": 1.82, "rev-vdW-DF2": 1.6, "RPBE": 1.76, "ωB97M-V on a cluster": 1.83}, {"member": "to *GeH (a dimer bond)", "r²SCAN+rVV10": 1.22, "HSE06-D3(BJ)": 1.29, "rev-vdW-DF2": 1.08, "RPBE": 1.34, "ωB97M-V on a cluster": 1.32}], "agreement": {"margin": 0.03, "all methods but RPBE and ωB97M-V on a cluster": {"on_each_member's_sign": {"agree": 2, "disagree": 0}, "on_each_pair's_order": {"agree": 1, "disagree": 0}}, "all methods": {"on_each_member's_sign": {"agree": 2, "disagree": 0}, "on_each_pair's_order": {"agree": 1, "disagree": 0}}, "HSE06-D3(BJ) against r²SCAN+rVV10": {"on_each_member's_sign": {"agree": 2, "disagree": 0}, "on_each_pair's_order": {"agree": 1, "disagree": 0}, "mean_difference": 0.13, "mean_absolute_difference_as_percent_of_the_mean_size": 9.1, "mean_absolute_difference_in_changes_between_members_as_percent_of_their_mean_size": 29.3}, "rev-vdW-DF2 against r²SCAN+rVV10": {"on_each_member's_sign": {"agree": 2, "disagree": 0}, "on_each_pair's_order": {"agree": 1, "disagree": 0}, "mean_difference": -0.085, "mean_absolute_difference_as_percent_of_the_mean_size": 6.0, "mean_absolute_difference_in_changes_between_members_as_percent_of_their_mean_size": 26.8}, "RPBE against r²SCAN+rVV10": {"on_each_member's_sign": {"agree": 2, "disagree": 0}, "on_each_pair's_order": {"agree": 1, "disagree": 0}, "mean_difference": 0.125, "mean_absolute_difference_as_percent_of_the_mean_size": 8.8, "mean_absolute_difference_in_changes_between_members_as_percent_of_their_mean_size": 2.4}, "ωB97M-V on a cluster against r²SCAN+rVV10": {"on_each_member's_sign": {"agree": 2, "disagree": 0}, "on_each_pair's_order": {"agree": 1, "disagree": 0}, "mean_difference": 0.15, "mean_absolute_difference_as_percent_of_the_mean_size": 10.5, "mean_absolute_difference_in_changes_between_members_as_percent_of_their_mean_size": 24.4}}}, {"quantity": "the saddle's energy from the gas, in eV", "methods_and_checks": ["Plane-wave PAW DFT on slabs in VASP 6.6.1, with no zero-point terms. A learned potential proposed the structures, r²SCAN+rVV10 converged them, and any other method is a single point on those. Where 17 saddles from the same search were set against experiments, mostly for small molecules on silicon and metals, r²SCAN+rVV10's energy from the gas was off by 0.38 eV on average (70% of their mean size), and too low in 16. Against seven measured activation energies of eliminations from silanes, halodisilanes and germanes in the gas, r²SCAN+rVV10 with zero-point terms was off by 0.18 eV on average (8%), and missed our mark on the changes between like reactions (0.28 eV off, or about 100% of their mean size). On those molecules ωB97M-V (7%) and CCSD(T) (5%) met our marks. The highest step of one atom's removal didn't predict the measured activation energies of eight whole etches of Si and SiO₂, and missed our mark. Three of those, all by halogens or their atoms, had a stage for which no path to a stable product was found, and the other five were off by 0.8 eV on average (about 80%). These checks, and any counts of repeated searches, are from calculations in our DFT code, another code. The quickest 26 of 28 steps that were searched afresh in both codes had the same sort of outcome, though in one a search found only a part of the path. Their r²SCAN+rVV10 barriers and other energies differed by a mean 0.018 eV (under 2%), and by at most 0.05 eV but for two reaction energies (0.13 and 0.28 eV), whose searches probably found different products. The other 2 weren't compared. RPBE has no dispersion term, so can put a state that dispersion binds, as it does a large adsorbed molecule, far too high. The methods' agreement is therefore also counted without it. A value “on a cluster” is a hybrid's on the slab, corrected to the named method on a cluster that is cut from it, and so isn't independent of that hybrid's."], "members": [{"member": "to *Ge (a back bond)", "r²SCAN+rVV10": 0.92, "HSE06-D3(BJ)": 1.16, "rev-vdW-DF2": 0.9, "RPBE": 1.47, "ωB97M-V on a cluster": 1.19}, {"member": "to *GeH (a dimer bond)", "r²SCAN+rVV10": 0.52, "HSE06-D3(BJ)": 0.67, "rev-vdW-DF2": 0.41, "RPBE": 1.04, "ωB97M-V on a cluster": 0.7}], "agreement": {"margin": 0.03, "all methods but RPBE and ωB97M-V on a cluster": {"on_each_member's_sign": {"agree": 2, "disagree": 0}, "on_each_pair's_order": {"agree": 1, "disagree": 0}}, "all methods": {"on_each_member's_sign": {"agree": 2, "disagree": 0}, "on_each_pair's_order": {"agree": 1, "disagree": 0}}, "HSE06-D3(BJ) against r²SCAN+rVV10": {"on_each_member's_sign": {"agree": 2, "disagree": 0}, "on_each_pair's_order": {"agree": 1, "disagree": 0}, "mean_difference": 0.195, "mean_absolute_difference_as_percent_of_the_mean_size": 27.1, "mean_absolute_difference_in_changes_between_members_as_percent_of_their_mean_size": 22.5}, "rev-vdW-DF2 against r²SCAN+rVV10": {"on_each_member's_sign": {"agree": 2, "disagree": 0}, "on_each_pair's_order": {"agree": 1, "disagree": 0}, "mean_difference": -0.065, "mean_absolute_difference_as_percent_of_the_mean_size": 9.0, "mean_absolute_difference_in_changes_between_members_as_percent_of_their_mean_size": 22.5}, "RPBE against r²SCAN+rVV10": {"on_each_member's_sign": {"agree": 2, "disagree": 0}, "on_each_pair's_order": {"agree": 1, "disagree": 0}, "mean_difference": 0.535, "mean_absolute_difference_as_percent_of_the_mean_size": 74.3, "mean_absolute_difference_in_changes_between_members_as_percent_of_their_mean_size": 7.5}, "ωB97M-V on a cluster against r²SCAN+rVV10": {"on_each_member's_sign": {"agree": 2, "disagree": 0}, "on_each_pair's_order": {"agree": 1, "disagree": 0}, "mean_difference": 0.225, "mean_absolute_difference_as_percent_of_the_mean_size": 31.2, "mean_absolute_difference_in_changes_between_members_as_percent_of_their_mean_size": 22.5}}}, {"quantity": "the adsorption energy, in eV", "methods_and_checks": ["Plane-wave PAW DFT on slabs in VASP 6.6.1, with no zero-point terms. A learned potential proposed the structures, r²SCAN+rVV10 converged them, and any other method is a single point on those. Where 17 saddles from the same search were set against experiments, mostly for small molecules on silicon and metals, r²SCAN+rVV10's energy from the gas was off by 0.38 eV on average (70% of their mean size), and too low in 16. Against seven measured activation energies of eliminations from silanes, halodisilanes and germanes in the gas, r²SCAN+rVV10 with zero-point terms was off by 0.18 eV on average (8%), and missed our mark on the changes between like reactions (0.28 eV off, or about 100% of their mean size). On those molecules ωB97M-V (7%) and CCSD(T) (5%) met our marks. The highest step of one atom's removal didn't predict the measured activation energies of eight whole etches of Si and SiO₂, and missed our mark. Three of those, all by halogens or their atoms, had a stage for which no path to a stable product was found, and the other five were off by 0.8 eV on average (about 80%). These checks, and any counts of repeated searches, are from calculations in our DFT code, another code. The quickest 26 of 28 steps that were searched afresh in both codes had the same sort of outcome, though in one a search found only a part of the path. Their r²SCAN+rVV10 barriers and other energies differed by a mean 0.018 eV (under 2%), and by at most 0.05 eV but for two reaction energies (0.13 and 0.28 eV), whose searches probably found different products. The other 2 weren't compared. RPBE has no dispersion term, so can put a state that dispersion binds, as it does a large adsorbed molecule, far too high. The methods' agreement is therefore also counted without it. A value “on a cluster” is a hybrid's on the slab, corrected to the named method on a cluster that is cut from it, and so isn't independent of that hybrid's."], "members": [{"member": "to *Ge (a back bond)", "r²SCAN+rVV10": -0.72, "HSE06-D3(BJ)": -0.66, "rev-vdW-DF2": -0.69, "RPBE": -0.29, "ωB97M-V on a cluster": -0.65}, {"member": "to *GeH (a dimer bond)", "r²SCAN+rVV10": -0.7, "HSE06-D3(BJ)": -0.62, "rev-vdW-DF2": -0.67, "RPBE": -0.3, "ωB97M-V on a cluster": -0.62}], "agreement": {"margin": 0.03, "all methods but RPBE and ωB97M-V on a cluster": {"on_each_member's_sign": {"agree": 2, "disagree": 0}, "on_each_pair's_order": {"agree": 0, "disagree": 0, "too_close_to_tell": 1}}, "all methods": {"on_each_member's_sign": {"agree": 2, "disagree": 0}, "on_each_pair's_order": {"agree": 0, "disagree": 0, "too_close_to_tell": 1}}, "HSE06-D3(BJ) against r²SCAN+rVV10": {"on_each_member's_sign": {"agree": 2, "disagree": 0}, "on_each_pair's_order": {"agree": 0, "disagree": 0, "too_close_to_tell": 1}, "mean_difference": 0.07, "mean_absolute_difference_as_percent_of_the_mean_size": 9.9, "mean_absolute_difference_in_changes_between_members_as_percent_of_their_mean_size": null}, "rev-vdW-DF2 against r²SCAN+rVV10": {"on_each_member's_sign": {"agree": 2, "disagree": 0}, "on_each_pair's_order": {"agree": 0, "disagree": 0, "too_close_to_tell": 1}, "mean_difference": 0.03, "mean_absolute_difference_as_percent_of_the_mean_size": 4.2, "mean_absolute_difference_in_changes_between_members_as_percent_of_their_mean_size": null}, "RPBE against r²SCAN+rVV10": {"on_each_member's_sign": {"agree": 2, "disagree": 0}, "on_each_pair's_order": {"agree": 0, "disagree": 0, "too_close_to_tell": 1}, "mean_difference": 0.415, "mean_absolute_difference_as_percent_of_the_mean_size": 58.5, "mean_absolute_difference_in_changes_between_members_as_percent_of_their_mean_size": null}, "ωB97M-V on a cluster against r²SCAN+rVV10": {"on_each_member's_sign": {"agree": 2, "disagree": 0}, "on_each_pair's_order": {"agree": 0, "disagree": 0, "too_close_to_tell": 1}, "mean_difference": 0.075, "mean_absolute_difference_as_percent_of_the_mean_size": 10.6, "mean_absolute_difference_in_changes_between_members_as_percent_of_their_mean_size": null}}}, {"quantity": "the reaction energy, in eV", "methods_and_checks": ["Plane-wave PAW DFT on slabs in VASP 6.6.1, with no zero-point terms. A learned potential proposed the structures, r²SCAN+rVV10 converged them, and any other method is a single point on those. Where 17 saddles from the same search were set against experiments, mostly for small molecules on silicon and metals, r²SCAN+rVV10's energy from the gas was off by 0.38 eV on average (70% of their mean size), and too low in 16. Against seven measured activation energies of eliminations from silanes, halodisilanes and germanes in the gas, r²SCAN+rVV10 with zero-point terms was off by 0.18 eV on average (8%), and missed our mark on the changes between like reactions (0.28 eV off, or about 100% of their mean size). On those molecules ωB97M-V (7%) and CCSD(T) (5%) met our marks. The highest step of one atom's removal didn't predict the measured activation energies of eight whole etches of Si and SiO₂, and missed our mark. Three of those, all by halogens or their atoms, had a stage for which no path to a stable product was found, and the other five were off by 0.8 eV on average (about 80%). These checks, and any counts of repeated searches, are from calculations in our DFT code, another code. The quickest 26 of 28 steps that were searched afresh in both codes had the same sort of outcome, though in one a search found only a part of the path. Their r²SCAN+rVV10 barriers and other energies differed by a mean 0.018 eV (under 2%), and by at most 0.05 eV but for two reaction energies (0.13 and 0.28 eV), whose searches probably found different products. The other 2 weren't compared. RPBE has no dispersion term, so can put a state that dispersion binds, as it does a large adsorbed molecule, far too high. The methods' agreement is therefore also counted without it. A value “on a cluster” is a hybrid's on the slab, corrected to the named method on a cluster that is cut from it, and so isn't independent of that hybrid's."], "members": [{"member": "to *Ge (a back bond)", "r²SCAN+rVV10": 0.14, "HSE06-D3(BJ)": 0.36, "rev-vdW-DF2": 0.2, "RPBE": 0.7, "ωB97M-V on a cluster": 0.28}, {"member": "to *GeH (a dimer bond)", "r²SCAN+rVV10": -0.23, "HSE06-D3(BJ)": -0.08, "rev-vdW-DF2": -0.14, "RPBE": 0.41, "ωB97M-V on a cluster": -0.2}], "agreement": {"margin": 0.03, "all methods but RPBE and ωB97M-V on a cluster": {"on_each_member's_sign": {"agree": 2, "disagree": 0}, "on_each_pair's_order": {"agree": 1, "disagree": 0}}, "all methods": {"on_each_member's_sign": {"agree": 1, "disagree": 1}, "on_each_pair's_order": {"agree": 1, "disagree": 0}}, "HSE06-D3(BJ) against r²SCAN+rVV10": {"on_each_member's_sign": {"agree": 2, "disagree": 0}, "on_each_pair's_order": {"agree": 1, "disagree": 0}, "mean_difference": 0.185, "mean_absolute_difference_as_percent_of_the_mean_size": 100.0, "mean_absolute_difference_in_changes_between_members_as_percent_of_their_mean_size": 18.9}, "rev-vdW-DF2 against r²SCAN+rVV10": {"on_each_member's_sign": {"agree": 2, "disagree": 0}, "on_each_pair's_order": {"agree": 1, "disagree": 0}, "mean_difference": 0.075, "mean_absolute_difference_as_percent_of_the_mean_size": 40.5, "mean_absolute_difference_in_changes_between_members_as_percent_of_their_mean_size": 8.1}, "RPBE against r²SCAN+rVV10": {"on_each_member's_sign": {"agree": 1, "disagree": 1}, "on_each_pair's_order": {"agree": 1, "disagree": 0}, "mean_difference": 0.6, "mean_absolute_difference_as_percent_of_the_mean_size": 324.3, "mean_absolute_difference_in_changes_between_members_as_percent_of_their_mean_size": 21.6}, "ωB97M-V on a cluster against r²SCAN+rVV10": {"on_each_member's_sign": {"agree": 2, "disagree": 0}, "on_each_pair's_order": {"agree": 1, "disagree": 0}, "mean_difference": 0.085, "mean_absolute_difference_as_percent_of_the_mean_size": 45.9, "mean_absolute_difference_in_changes_between_members_as_percent_of_their_mean_size": 29.7}}}]}